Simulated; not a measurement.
{"series": "2 H, at the vacancy that N274 leaves in a stack of Si₃N₄ on the polar faces of Al₀.₂₅Ga₀.₇₅N, and in stacks of the same bonding, by the channel's share of Al", "what_changes": "the channel's share of Al", "about": "These values are gathered from the members' own records, and the series may have further members that aren't given here. A pair of members is compared in the methods that have both. The methods disagree on it if two put it in opposite orders, each by more than any stated margin, and it's otherwise too close to tell if one is within that margin. Signs are counted likewise. A percentage is null where the mean size is within the margin. Agreement between methods doesn't show that they're right.", "quantities": [{"quantity": "the binding energy against the free atoms or radicals, in eV, with the Fermi level at mid-gap in the material that each member names", "methods_and_checks": [{"for": ["0%: a vacancy of N, with GaN"], "about": "Plane-wave PAW DFT, with waves that fade out about a cutoff of 510 eV and end at 561, the one k-point (¼, ¼, ¼) and 0.01 eV of Gaussian smearing. The meta-GGA r²SCAN and the screened hybrid HSE06 each relaxed all the atoms, at a fixed lattice. The learned potential PET-MAD proposed the forms. Each defect is in its lowest held charge, and a group such as OH is whole unless a note says otherwise. A layer's band edges are calculated apart, in the same functional on a k-mesh, and lined up by the potential at its inner atoms. They are the bulk material's, and lack a thin layer's confinement, though a monolayer's are those of the lone sheet. A crystal's have r²SCAN's shift from spin–orbit coupling, which nothing else has, and a glass's lie in the tails of its bands. Against 10 measured activation energies of H₂'s reaction with dangling bonds and of the H's loss, with zero-point terms, HSE06 was 0.35 eV off on average (16% of their size). That missed our marks, but beat predicting no change between like cases. The others' mean misses were: HISS 0.36 eV (17%), r²SCAN 0.39 eV (18%). At the Si and Ge of a channel, its barriers counted from H₂ in the gas were on average 0.33 eV too low (21%), and its energies to free an H atom 0.48 eV too high (18%). Some of the measured barriers count from H₂ dissolved in the oxide, which could move that first error by 0.1 eV (6%) either way. Those are all in Si, SiGe, SiC or SiO₂, and no other material's, passivant's or step's energy was checked. r²SCAN's anharmonic X–H stretches were on average 2.6% from 12 measured ones, some of them on free surfaces. That failed our check, as it did no better between like cases than predicting no change. Against 10 measured levels of dangling bonds at Si and SiC under SiO₂, HSE06 was 0.58 eV off on average (28% of the gap). That failed our check, as it did no better between like cases than predicting no change. On Si its +1/0 levels were on average 0.31 eV too low (28%), and its 0/−1 levels 0.13 eV too high (12%). On SiC those of a C adatom over a second-layer C, which may not be the measured centre, were 2.01 eV too high (62%). On the hollow site, which was tried afterwards, its +1/0 level was 0.43 eV too low (13%), and its 0/−1 level 0.92 eV too high (28%). Against 46 measured levels of main-group defects in bulk crystals, placed in the middle of such stacks' channels, HSE06 gave a value for 43, and was 0.13 eV off on average (7% of the gap). That missed our marks, but beat predicting no change between like cases. Against 24 measured levels of transition metals placed likewise, HSE06 was 0.18 eV off on average (13% of the gap). That passed our check. Against 9 measured levels in insulators, which are less surely assigned, HSE06 gave a value for 7, and was 0.54 eV off on average (8% of the insulator's calculated gap), mostly too low. That missed our marks, but beat predicting no change between like cases. Against 36 measured valence offsets at insulators, HSE06 was 0.73 eV off on average (36% of their size), mostly too low. That missed our marks, but beat predicting no change between like cases. HSE06's isotropic hyperfine couplings were a median of 22% from 9 measured ones. That missed our marks, but beat predicting no change between like cases. For Si₃N₄ on the polar faces of GaN, the HSE06 barrier for holes from amorphous Si₃N₄ into GaN, at its (0001) face, is 0.10 eV (23%) over the median of 4 laboratories' measurements, which span 1.6 eV. For Si₃N₄ on the polar faces of GaN, the HSE06 barrier for holes from GaN into amorphous Si₃N₄, at its (000-1) face, is 0.51 eV (11% of the latter layer's calculated gap) under the median of 2 laboratories' measurements. At the nitride's K centre (a dangling bond on Si with three N behind it), HSE06 had the neutral's spin on that Si, as measured, at 6 of 6 sites, and the measured negative U at 2 of 6 sites (with no value at 1). The mean of its two levels was 1.22 eV too low (27% of the gap). This is no independent check. "}, {"for": ["25%: a vacancy of N, with Al₀.₂₅Ga₀.₇₅N"], "about": "Plane-wave PAW DFT, with waves that fade out about a cutoff of 510 eV and end at 561, the one k-point (¼, ¼, ¼) and 0.01 eV of Gaussian smearing. The meta-GGA r²SCAN and the screened hybrid HSE06 each relaxed all the atoms, at a fixed lattice. The learned potential PET-MAD proposed the forms. Each defect is in its lowest held charge, and a group such as OH is whole unless a note says otherwise. A layer's band edges are calculated apart, in the same functional on a k-mesh, and lined up by the potential at its inner atoms. They are the bulk material's, and lack a thin layer's confinement, though a monolayer's are those of the lone sheet. A crystal's have r²SCAN's shift from spin–orbit coupling, which nothing else has, and a glass's lie in the tails of its bands. Against 10 measured activation energies of H₂'s reaction with dangling bonds and of the H's loss, with zero-point terms, HSE06 was 0.35 eV off on average (16% of their size). That missed our marks, but beat predicting no change between like cases. The others' mean misses were: HISS 0.36 eV (17%), r²SCAN 0.39 eV (18%). At the Si and Ge of a channel, its barriers counted from H₂ in the gas were on average 0.33 eV too low (21%), and its energies to free an H atom 0.48 eV too high (18%). Some of the measured barriers count from H₂ dissolved in the oxide, which could move that first error by 0.1 eV (6%) either way. Those are all in Si, SiGe, SiC or SiO₂, and no other material's, passivant's or step's energy was checked. r²SCAN's anharmonic X–H stretches were on average 2.6% from 12 measured ones, some of them on free surfaces. That failed our check, as it did no better between like cases than predicting no change. Against 10 measured levels of dangling bonds at Si and SiC under SiO₂, HSE06 was 0.58 eV off on average (28% of the gap). That failed our check, as it did no better between like cases than predicting no change. On Si its +1/0 levels were on average 0.31 eV too low (28%), and its 0/−1 levels 0.13 eV too high (12%). On SiC those of a C adatom over a second-layer C, which may not be the measured centre, were 2.01 eV too high (62%). On the hollow site, which was tried afterwards, its +1/0 level was 0.43 eV too low (13%), and its 0/−1 level 0.92 eV too high (28%). Against 46 measured levels of main-group defects in bulk crystals, placed in the middle of such stacks' channels, HSE06 gave a value for 43, and was 0.13 eV off on average (7% of the gap). That missed our marks, but beat predicting no change between like cases. Against 24 measured levels of transition metals placed likewise, HSE06 was 0.18 eV off on average (13% of the gap). That passed our check. Against 9 measured levels in insulators, which are less surely assigned, HSE06 gave a value for 7, and was 0.54 eV off on average (8% of the insulator's calculated gap), mostly too low. That missed our marks, but beat predicting no change between like cases. Against 36 measured valence offsets at insulators, HSE06 was 0.73 eV off on average (36% of their size), mostly too low. That missed our marks, but beat predicting no change between like cases. HSE06's isotropic hyperfine couplings were a median of 22% from 9 measured ones. That missed our marks, but beat predicting no change between like cases. For Si₃N₄ on the polar faces of Al₀.₂₅Ga₀.₇₅N, the HSE06 barrier for holes from Al₀.₂₅Ga₀.₇₅N into amorphous Si₃N₄, at its (0001) face, is 0.83 eV (19% of the latter layer's calculated gap) under one laboratory's measurement. For Si₃N₄ on the polar faces of Al₀.₂₅Ga₀.₇₅N, the HSE06 barrier for electrons from Al₀.₂₅Ga₀.₇₅N into amorphous Si₃N₄, at its (0001) face, is 0.70 eV (94%) over one laboratory's measurement. At the nitride's K centre (a dangling bond on Si with three N behind it), HSE06 had the neutral's spin on that Si, as measured, at 6 of 6 sites, and the measured negative U at 2 of 6 sites (with no value at 1). The mean of its two levels was 1.22 eV too low (27% of the gap). This is no independent check. "}], "members": [{"member": "0%: a vacancy of N, with GaN", "note": "At mid-gap HSE06 has the charge +1 when bare, and +3 with the passivant. In HSE06's charge +3 the passivant has left the vacancy's neighbours, and bonds only to N5 and N259. That charge's energies and levels are those of the open vacancy with the passivant beside it. In HSE06's charge +2 the passivant has left the vacancy's neighbours, and bonds only to N5 and N259. That charge's energies and levels are those of the open vacancy with the passivant beside it. ", "HSE06": 6.22, "HISS": 6.27, "r²SCAN": 6.18}, {"member": "25%: a vacancy of N, with Al₀.₂₅Ga₀.₇₅N", "note": "At mid-gap HSE06 has the charge +1 when bare, and +1 with the passivant. In HSE06's charge +3 the passivant has left the vacancy's neighbours, and bonds only to N5 and N259. That charge's energies and levels are those of the open vacancy with the passivant beside it. Bare: In r²SCAN charge −1 lies 0.52 eV lower, by its relaxation alone, once the defect has moved to a site nearby, which isn't counted here. With the passivant: In r²SCAN charge +3 lies 1.16 eV lower, by its relaxation alone, once the defect has moved to a site nearby, which isn't counted here. With the passivant: In charge +3 the atoms ended in different forms in HSE06 and r²SCAN, so part of their difference is one of structure. With the passivant: In HSE06's charge +2 the defect's rebonding has left Si226 short of a bond, about 5 Å away and 4.9 Å into the amorphous Si₃N₄ from interface 2, the N face, (000-1), of Al₀.₂₅Ga₀.₇₅N under Si₃N₄. A carrier on such an atom counts as staying at the defect, but the place given and the model of the images don't follow it there. ", "HSE06": 6.18, "HISS": 6.42, "r²SCAN": 6.35}], "agreement": {"margin": 0.05, "all methods": {"on_each_member's_sign": {"agree": 2, "disagree": 0}, "on_each_pair's_order": {"agree": 0, "disagree": 0, "too_close_to_tell": 1}}, "HISS against HSE06": {"on_each_member's_sign": {"agree": 2, "disagree": 0}, "on_each_pair's_order": {"agree": 0, "disagree": 0, "too_close_to_tell": 1}, "mean_difference": 0.145, "mean_absolute_difference_as_percent_of_the_mean_size": 2.3, "mean_absolute_difference_in_changes_between_members_as_percent_of_their_mean_size": null}, "r²SCAN against HSE06": {"on_each_member's_sign": {"agree": 2, "disagree": 0}, "on_each_pair's_order": {"agree": 0, "disagree": 0, "too_close_to_tell": 1}, "mean_difference": 0.065, "mean_absolute_difference_as_percent_of_the_mean_size": 1.7, "mean_absolute_difference_in_changes_between_members_as_percent_of_their_mean_size": null}}}, {"quantity": "the energy that passivation takes up, in eV, with atoms exchanged with their elements and the Fermi level at mid-gap in the material that each member names", "methods_and_checks": [{"for": ["0%: a vacancy of N, with GaN"], "about": "Plane-wave PAW DFT, with waves that fade out about a cutoff of 510 eV and end at 561, the one k-point (¼, ¼, ¼) and 0.01 eV of Gaussian smearing. The meta-GGA r²SCAN and the screened hybrid HSE06 each relaxed all the atoms, at a fixed lattice. The learned potential PET-MAD proposed the forms. Each defect is in its lowest held charge, and a group such as OH is whole unless a note says otherwise. A layer's band edges are calculated apart, in the same functional on a k-mesh, and lined up by the potential at its inner atoms. They are the bulk material's, and lack a thin layer's confinement, though a monolayer's are those of the lone sheet. A crystal's have r²SCAN's shift from spin–orbit coupling, which nothing else has, and a glass's lie in the tails of its bands. Against 10 measured activation energies of H₂'s reaction with dangling bonds and of the H's loss, with zero-point terms, HSE06 was 0.35 eV off on average (16% of their size). That missed our marks, but beat predicting no change between like cases. The others' mean misses were: HISS 0.36 eV (17%), r²SCAN 0.39 eV (18%). At the Si and Ge of a channel, its barriers counted from H₂ in the gas were on average 0.33 eV too low (21%), and its energies to free an H atom 0.48 eV too high (18%). Some of the measured barriers count from H₂ dissolved in the oxide, which could move that first error by 0.1 eV (6%) either way. Those are all in Si, SiGe, SiC or SiO₂, and no other material's, passivant's or step's energy was checked. r²SCAN's anharmonic X–H stretches were on average 2.6% from 12 measured ones, some of them on free surfaces. That failed our check, as it did no better between like cases than predicting no change. Against 10 measured levels of dangling bonds at Si and SiC under SiO₂, HSE06 was 0.58 eV off on average (28% of the gap). That failed our check, as it did no better between like cases than predicting no change. On Si its +1/0 levels were on average 0.31 eV too low (28%), and its 0/−1 levels 0.13 eV too high (12%). On SiC those of a C adatom over a second-layer C, which may not be the measured centre, were 2.01 eV too high (62%). On the hollow site, which was tried afterwards, its +1/0 level was 0.43 eV too low (13%), and its 0/−1 level 0.92 eV too high (28%). Against 46 measured levels of main-group defects in bulk crystals, placed in the middle of such stacks' channels, HSE06 gave a value for 43, and was 0.13 eV off on average (7% of the gap). That missed our marks, but beat predicting no change between like cases. Against 24 measured levels of transition metals placed likewise, HSE06 was 0.18 eV off on average (13% of the gap). That passed our check. Against 9 measured levels in insulators, which are less surely assigned, HSE06 gave a value for 7, and was 0.54 eV off on average (8% of the insulator's calculated gap), mostly too low. That missed our marks, but beat predicting no change between like cases. Against 36 measured valence offsets at insulators, HSE06 was 0.73 eV off on average (36% of their size), mostly too low. That missed our marks, but beat predicting no change between like cases. HSE06's isotropic hyperfine couplings were a median of 22% from 9 measured ones. That missed our marks, but beat predicting no change between like cases. For Si₃N₄ on the polar faces of GaN, the HSE06 barrier for holes from amorphous Si₃N₄ into GaN, at its (0001) face, is 0.10 eV (23%) over the median of 4 laboratories' measurements, which span 1.6 eV. For Si₃N₄ on the polar faces of GaN, the HSE06 barrier for holes from GaN into amorphous Si₃N₄, at its (000-1) face, is 0.51 eV (11% of the latter layer's calculated gap) under the median of 2 laboratories' measurements. At the nitride's K centre (a dangling bond on Si with three N behind it), HSE06 had the neutral's spin on that Si, as measured, at 6 of 6 sites, and the measured negative U at 2 of 6 sites (with no value at 1). The mean of its two levels was 1.22 eV too low (27% of the gap). This is no independent check. "}, {"for": ["25%: a vacancy of N, with Al₀.₂₅Ga₀.₇₅N"], "about": "Plane-wave PAW DFT, with waves that fade out about a cutoff of 510 eV and end at 561, the one k-point (¼, ¼, ¼) and 0.01 eV of Gaussian smearing. The meta-GGA r²SCAN and the screened hybrid HSE06 each relaxed all the atoms, at a fixed lattice. The learned potential PET-MAD proposed the forms. Each defect is in its lowest held charge, and a group such as OH is whole unless a note says otherwise. A layer's band edges are calculated apart, in the same functional on a k-mesh, and lined up by the potential at its inner atoms. They are the bulk material's, and lack a thin layer's confinement, though a monolayer's are those of the lone sheet. A crystal's have r²SCAN's shift from spin–orbit coupling, which nothing else has, and a glass's lie in the tails of its bands. Against 10 measured activation energies of H₂'s reaction with dangling bonds and of the H's loss, with zero-point terms, HSE06 was 0.35 eV off on average (16% of their size). That missed our marks, but beat predicting no change between like cases. The others' mean misses were: HISS 0.36 eV (17%), r²SCAN 0.39 eV (18%). At the Si and Ge of a channel, its barriers counted from H₂ in the gas were on average 0.33 eV too low (21%), and its energies to free an H atom 0.48 eV too high (18%). Some of the measured barriers count from H₂ dissolved in the oxide, which could move that first error by 0.1 eV (6%) either way. Those are all in Si, SiGe, SiC or SiO₂, and no other material's, passivant's or step's energy was checked. r²SCAN's anharmonic X–H stretches were on average 2.6% from 12 measured ones, some of them on free surfaces. That failed our check, as it did no better between like cases than predicting no change. Against 10 measured levels of dangling bonds at Si and SiC under SiO₂, HSE06 was 0.58 eV off on average (28% of the gap). That failed our check, as it did no better between like cases than predicting no change. On Si its +1/0 levels were on average 0.31 eV too low (28%), and its 0/−1 levels 0.13 eV too high (12%). On SiC those of a C adatom over a second-layer C, which may not be the measured centre, were 2.01 eV too high (62%). On the hollow site, which was tried afterwards, its +1/0 level was 0.43 eV too low (13%), and its 0/−1 level 0.92 eV too high (28%). Against 46 measured levels of main-group defects in bulk crystals, placed in the middle of such stacks' channels, HSE06 gave a value for 43, and was 0.13 eV off on average (7% of the gap). That missed our marks, but beat predicting no change between like cases. Against 24 measured levels of transition metals placed likewise, HSE06 was 0.18 eV off on average (13% of the gap). That passed our check. Against 9 measured levels in insulators, which are less surely assigned, HSE06 gave a value for 7, and was 0.54 eV off on average (8% of the insulator's calculated gap), mostly too low. That missed our marks, but beat predicting no change between like cases. Against 36 measured valence offsets at insulators, HSE06 was 0.73 eV off on average (36% of their size), mostly too low. That missed our marks, but beat predicting no change between like cases. HSE06's isotropic hyperfine couplings were a median of 22% from 9 measured ones. That missed our marks, but beat predicting no change between like cases. For Si₃N₄ on the polar faces of Al₀.₂₅Ga₀.₇₅N, the HSE06 barrier for holes from Al₀.₂₅Ga₀.₇₅N into amorphous Si₃N₄, at its (0001) face, is 0.83 eV (19% of the latter layer's calculated gap) under one laboratory's measurement. For Si₃N₄ on the polar faces of Al₀.₂₅Ga₀.₇₅N, the HSE06 barrier for electrons from Al₀.₂₅Ga₀.₇₅N into amorphous Si₃N₄, at its (0001) face, is 0.70 eV (94%) over one laboratory's measurement. At the nitride's K centre (a dangling bond on Si with three N behind it), HSE06 had the neutral's spin on that Si, as measured, at 6 of 6 sites, and the measured negative U at 2 of 6 sites (with no value at 1). The mean of its two levels was 1.22 eV too low (27% of the gap). This is no independent check. "}], "members": [{"member": "0%: a vacancy of N, with GaN", "note": "At mid-gap HSE06 has the charge +1 when bare, and +3 with the passivant. In HSE06's charge +3 the passivant has left the vacancy's neighbours, and bonds only to N5 and N259. That charge's energies and levels are those of the open vacancy with the passivant beside it. In HSE06's charge +2 the passivant has left the vacancy's neighbours, and bonds only to N5 and N259. That charge's energies and levels are those of the open vacancy with the passivant beside it. "}, {"member": "25%: a vacancy of N, with Al₀.₂₅Ga₀.₇₅N", "note": "At mid-gap HSE06 has the charge +1 when bare, and +1 with the passivant. In HSE06's charge +3 the passivant has left the vacancy's neighbours, and bonds only to N5 and N259. That charge's energies and levels are those of the open vacancy with the passivant beside it. Bare: In r²SCAN charge −1 lies 0.52 eV lower, by its relaxation alone, once the defect has moved to a site nearby, which isn't counted here. With the passivant: In r²SCAN charge +3 lies 1.16 eV lower, by its relaxation alone, once the defect has moved to a site nearby, which isn't counted here. With the passivant: In charge +3 the atoms ended in different forms in HSE06 and r²SCAN, so part of their difference is one of structure. With the passivant: In HSE06's charge +2 the defect's rebonding has left Si226 short of a bond, about 5 Å away and 4.9 Å into the amorphous Si₃N₄ from interface 2, the N face, (000-1), of Al₀.₂₅Ga₀.₇₅N under Si₃N₄. A carrier on such an atom counts as staying at the defect, but the place given and the model of the images don't follow it there. ", "HSE06": -1.65, "HISS": -1.89, "r²SCAN": -1.68}]}, {"quantity": "the level +3/+2 with the passivant, in eV over the valence edge of the material that each member names", "methods_and_checks": [{"for": ["0%: a vacancy of N, with GaN"], "about": "Plane-wave PAW DFT, with waves that fade out about a cutoff of 510 eV and end at 561, the one k-point (¼, ¼, ¼) and 0.01 eV of Gaussian smearing. The meta-GGA r²SCAN and the screened hybrid HSE06 each relaxed all the atoms, at a fixed lattice. The learned potential PET-MAD proposed the forms. Each defect is in its lowest held charge, and a group such as OH is whole unless a note says otherwise. A layer's band edges are calculated apart, in the same functional on a k-mesh, and lined up by the potential at its inner atoms. They are the bulk material's, and lack a thin layer's confinement, though a monolayer's are those of the lone sheet. A crystal's have r²SCAN's shift from spin–orbit coupling, which nothing else has, and a glass's lie in the tails of its bands. Against 10 measured activation energies of H₂'s reaction with dangling bonds and of the H's loss, with zero-point terms, HSE06 was 0.35 eV off on average (16% of their size). That missed our marks, but beat predicting no change between like cases. The others' mean misses were: HISS 0.36 eV (17%), r²SCAN 0.39 eV (18%). At the Si and Ge of a channel, its barriers counted from H₂ in the gas were on average 0.33 eV too low (21%), and its energies to free an H atom 0.48 eV too high (18%). Some of the measured barriers count from H₂ dissolved in the oxide, which could move that first error by 0.1 eV (6%) either way. Those are all in Si, SiGe, SiC or SiO₂, and no other material's, passivant's or step's energy was checked. r²SCAN's anharmonic X–H stretches were on average 2.6% from 12 measured ones, some of them on free surfaces. That failed our check, as it did no better between like cases than predicting no change. Against 10 measured levels of dangling bonds at Si and SiC under SiO₂, HSE06 was 0.58 eV off on average (28% of the gap). That failed our check, as it did no better between like cases than predicting no change. On Si its +1/0 levels were on average 0.31 eV too low (28%), and its 0/−1 levels 0.13 eV too high (12%). On SiC those of a C adatom over a second-layer C, which may not be the measured centre, were 2.01 eV too high (62%). On the hollow site, which was tried afterwards, its +1/0 level was 0.43 eV too low (13%), and its 0/−1 level 0.92 eV too high (28%). Against 46 measured levels of main-group defects in bulk crystals, placed in the middle of such stacks' channels, HSE06 gave a value for 43, and was 0.13 eV off on average (7% of the gap). That missed our marks, but beat predicting no change between like cases. Against 24 measured levels of transition metals placed likewise, HSE06 was 0.18 eV off on average (13% of the gap). That passed our check. Against 9 measured levels in insulators, which are less surely assigned, HSE06 gave a value for 7, and was 0.54 eV off on average (8% of the insulator's calculated gap), mostly too low. That missed our marks, but beat predicting no change between like cases. Against 36 measured valence offsets at insulators, HSE06 was 0.73 eV off on average (36% of their size), mostly too low. That missed our marks, but beat predicting no change between like cases. HSE06's isotropic hyperfine couplings were a median of 22% from 9 measured ones. That missed our marks, but beat predicting no change between like cases. For Si₃N₄ on the polar faces of GaN, the HSE06 barrier for holes from amorphous Si₃N₄ into GaN, at its (0001) face, is 0.10 eV (23%) over the median of 4 laboratories' measurements, which span 1.6 eV. For Si₃N₄ on the polar faces of GaN, the HSE06 barrier for holes from GaN into amorphous Si₃N₄, at its (000-1) face, is 0.51 eV (11% of the latter layer's calculated gap) under the median of 2 laboratories' measurements. At the nitride's K centre (a dangling bond on Si with three N behind it), HSE06 had the neutral's spin on that Si, as measured, at 6 of 6 sites, and the measured negative U at 2 of 6 sites (with no value at 1). The mean of its two levels was 1.22 eV too low (27% of the gap). This is no independent check. "}, {"for": ["25%: a vacancy of N, with Al₀.₂₅Ga₀.₇₅N"], "about": "Plane-wave PAW DFT, with waves that fade out about a cutoff of 510 eV and end at 561, the one k-point (¼, ¼, ¼) and 0.01 eV of Gaussian smearing. The meta-GGA r²SCAN and the screened hybrid HSE06 each relaxed all the atoms, at a fixed lattice. The learned potential PET-MAD proposed the forms. Each defect is in its lowest held charge, and a group such as OH is whole unless a note says otherwise. A layer's band edges are calculated apart, in the same functional on a k-mesh, and lined up by the potential at its inner atoms. They are the bulk material's, and lack a thin layer's confinement, though a monolayer's are those of the lone sheet. A crystal's have r²SCAN's shift from spin–orbit coupling, which nothing else has, and a glass's lie in the tails of its bands. Against 10 measured activation energies of H₂'s reaction with dangling bonds and of the H's loss, with zero-point terms, HSE06 was 0.35 eV off on average (16% of their size). That missed our marks, but beat predicting no change between like cases. The others' mean misses were: HISS 0.36 eV (17%), r²SCAN 0.39 eV (18%). At the Si and Ge of a channel, its barriers counted from H₂ in the gas were on average 0.33 eV too low (21%), and its energies to free an H atom 0.48 eV too high (18%). Some of the measured barriers count from H₂ dissolved in the oxide, which could move that first error by 0.1 eV (6%) either way. Those are all in Si, SiGe, SiC or SiO₂, and no other material's, passivant's or step's energy was checked. r²SCAN's anharmonic X–H stretches were on average 2.6% from 12 measured ones, some of them on free surfaces. That failed our check, as it did no better between like cases than predicting no change. Against 10 measured levels of dangling bonds at Si and SiC under SiO₂, HSE06 was 0.58 eV off on average (28% of the gap). That failed our check, as it did no better between like cases than predicting no change. On Si its +1/0 levels were on average 0.31 eV too low (28%), and its 0/−1 levels 0.13 eV too high (12%). On SiC those of a C adatom over a second-layer C, which may not be the measured centre, were 2.01 eV too high (62%). On the hollow site, which was tried afterwards, its +1/0 level was 0.43 eV too low (13%), and its 0/−1 level 0.92 eV too high (28%). Against 46 measured levels of main-group defects in bulk crystals, placed in the middle of such stacks' channels, HSE06 gave a value for 43, and was 0.13 eV off on average (7% of the gap). That missed our marks, but beat predicting no change between like cases. Against 24 measured levels of transition metals placed likewise, HSE06 was 0.18 eV off on average (13% of the gap). That passed our check. Against 9 measured levels in insulators, which are less surely assigned, HSE06 gave a value for 7, and was 0.54 eV off on average (8% of the insulator's calculated gap), mostly too low. That missed our marks, but beat predicting no change between like cases. Against 36 measured valence offsets at insulators, HSE06 was 0.73 eV off on average (36% of their size), mostly too low. That missed our marks, but beat predicting no change between like cases. HSE06's isotropic hyperfine couplings were a median of 22% from 9 measured ones. That missed our marks, but beat predicting no change between like cases. For Si₃N₄ on the polar faces of Al₀.₂₅Ga₀.₇₅N, the HSE06 barrier for holes from Al₀.₂₅Ga₀.₇₅N into amorphous Si₃N₄, at its (0001) face, is 0.83 eV (19% of the latter layer's calculated gap) under one laboratory's measurement. For Si₃N₄ on the polar faces of Al₀.₂₅Ga₀.₇₅N, the HSE06 barrier for electrons from Al₀.₂₅Ga₀.₇₅N into amorphous Si₃N₄, at its (0001) face, is 0.70 eV (94%) over one laboratory's measurement. At the nitride's K centre (a dangling bond on Si with three N behind it), HSE06 had the neutral's spin on that Si, as measured, at 6 of 6 sites, and the measured negative U at 2 of 6 sites (with no value at 1). The mean of its two levels was 1.22 eV too low (27% of the gap). This is no independent check. "}], "members": [{"member": "0%: a vacancy of N, with GaN", "note": "In HSE06 these two charges are never the lowest together. In HSE06's charge +3 the passivant has left the vacancy's neighbours, and bonds only to N5 and N259. That charge's energies and levels are those of the open vacancy with the passivant beside it. In HSE06's charge +2 the passivant has left the vacancy's neighbours, and bonds only to N5 and N259. That charge's energies and levels are those of the open vacancy with the passivant beside it. ", "HSE06": 3.42, "HISS": 3.8, "TASK": 3.13, "r²SCAN": 2.71}, {"member": "25%: a vacancy of N, with Al₀.₂₅Ga₀.₇₅N", "note": "In HSE06 these two charges are never the lowest together. In HSE06's charge +3 the passivant has left the vacancy's neighbours, and bonds only to N5 and N259. That charge's energies and levels are those of the open vacancy with the passivant beside it. Bare: In r²SCAN charge −1 lies 0.52 eV lower, by its relaxation alone, once the defect has moved to a site nearby, which isn't counted here. With the passivant: In r²SCAN charge +3 lies 1.16 eV lower, by its relaxation alone, once the defect has moved to a site nearby, which isn't counted here. With the passivant: In charge +3 the atoms ended in different forms in HSE06 and r²SCAN, so part of their difference is one of structure. With the passivant: In HSE06's charge +2 the defect's rebonding has left Si226 short of a bond, about 5 Å away and 4.9 Å into the amorphous Si₃N₄ from interface 2, the N face, (000-1), of Al₀.₂₅Ga₀.₇₅N under Si₃N₄. A carrier on such an atom counts as staying at the defect, but the place given and the model of the images don't follow it there. ", "HSE06": 1.74, "HISS": 1.84, "TASK": 0.94, "r²SCAN": 1.05}], "agreement": {"margin": 0.05, "HISS against HSE06": {"on_each_member's_sign": {"agree": 2, "disagree": 0}, "on_each_pair's_order": {"agree": 1, "disagree": 0}, "mean_difference": 0.24, "mean_absolute_difference_as_percent_of_the_mean_size": 9.3, "mean_absolute_difference_in_changes_between_members_as_percent_of_their_mean_size": 16.7}, "TASK against HSE06": {"on_each_member's_sign": {"agree": 2, "disagree": 0}, "on_each_pair's_order": {"agree": 1, "disagree": 0}, "mean_difference": -0.545, "mean_absolute_difference_as_percent_of_the_mean_size": 21.1, "mean_absolute_difference_in_changes_between_members_as_percent_of_their_mean_size": 30.4}, "r²SCAN against HSE06": {"on_each_member's_sign": {"agree": 2, "disagree": 0}, "on_each_pair's_order": {"agree": 1, "disagree": 0}, "mean_difference": -0.7, "mean_absolute_difference_as_percent_of_the_mean_size": 27.1, "mean_absolute_difference_in_changes_between_members_as_percent_of_their_mean_size": 1.2}}}, {"quantity": "the level +3/+1 with the passivant, in eV over the valence edge of the material that each member names", "methods_and_checks": [{"for": ["0%: a vacancy of N, with GaN"], "about": "Plane-wave PAW DFT, with waves that fade out about a cutoff of 510 eV and end at 561, the one k-point (¼, ¼, ¼) and 0.01 eV of Gaussian smearing. The meta-GGA r²SCAN and the screened hybrid HSE06 each relaxed all the atoms, at a fixed lattice. The learned potential PET-MAD proposed the forms. Each defect is in its lowest held charge, and a group such as OH is whole unless a note says otherwise. A layer's band edges are calculated apart, in the same functional on a k-mesh, and lined up by the potential at its inner atoms. They are the bulk material's, and lack a thin layer's confinement, though a monolayer's are those of the lone sheet. A crystal's have r²SCAN's shift from spin–orbit coupling, which nothing else has, and a glass's lie in the tails of its bands. Against 10 measured activation energies of H₂'s reaction with dangling bonds and of the H's loss, with zero-point terms, HSE06 was 0.35 eV off on average (16% of their size). That missed our marks, but beat predicting no change between like cases. The others' mean misses were: HISS 0.36 eV (17%), r²SCAN 0.39 eV (18%). At the Si and Ge of a channel, its barriers counted from H₂ in the gas were on average 0.33 eV too low (21%), and its energies to free an H atom 0.48 eV too high (18%). Some of the measured barriers count from H₂ dissolved in the oxide, which could move that first error by 0.1 eV (6%) either way. Those are all in Si, SiGe, SiC or SiO₂, and no other material's, passivant's or step's energy was checked. r²SCAN's anharmonic X–H stretches were on average 2.6% from 12 measured ones, some of them on free surfaces. That failed our check, as it did no better between like cases than predicting no change. Against 10 measured levels of dangling bonds at Si and SiC under SiO₂, HSE06 was 0.58 eV off on average (28% of the gap). That failed our check, as it did no better between like cases than predicting no change. On Si its +1/0 levels were on average 0.31 eV too low (28%), and its 0/−1 levels 0.13 eV too high (12%). On SiC those of a C adatom over a second-layer C, which may not be the measured centre, were 2.01 eV too high (62%). On the hollow site, which was tried afterwards, its +1/0 level was 0.43 eV too low (13%), and its 0/−1 level 0.92 eV too high (28%). Against 46 measured levels of main-group defects in bulk crystals, placed in the middle of such stacks' channels, HSE06 gave a value for 43, and was 0.13 eV off on average (7% of the gap). That missed our marks, but beat predicting no change between like cases. Against 24 measured levels of transition metals placed likewise, HSE06 was 0.18 eV off on average (13% of the gap). That passed our check. Against 9 measured levels in insulators, which are less surely assigned, HSE06 gave a value for 7, and was 0.54 eV off on average (8% of the insulator's calculated gap), mostly too low. That missed our marks, but beat predicting no change between like cases. Against 36 measured valence offsets at insulators, HSE06 was 0.73 eV off on average (36% of their size), mostly too low. That missed our marks, but beat predicting no change between like cases. HSE06's isotropic hyperfine couplings were a median of 22% from 9 measured ones. That missed our marks, but beat predicting no change between like cases. For Si₃N₄ on the polar faces of GaN, the HSE06 barrier for holes from amorphous Si₃N₄ into GaN, at its (0001) face, is 0.10 eV (23%) over the median of 4 laboratories' measurements, which span 1.6 eV. For Si₃N₄ on the polar faces of GaN, the HSE06 barrier for holes from GaN into amorphous Si₃N₄, at its (000-1) face, is 0.51 eV (11% of the latter layer's calculated gap) under the median of 2 laboratories' measurements. At the nitride's K centre (a dangling bond on Si with three N behind it), HSE06 had the neutral's spin on that Si, as measured, at 6 of 6 sites, and the measured negative U at 2 of 6 sites (with no value at 1). The mean of its two levels was 1.22 eV too low (27% of the gap). This is no independent check. "}, {"for": ["25%: a vacancy of N, with Al₀.₂₅Ga₀.₇₅N"], "about": "Plane-wave PAW DFT, with waves that fade out about a cutoff of 510 eV and end at 561, the one k-point (¼, ¼, ¼) and 0.01 eV of Gaussian smearing. The meta-GGA r²SCAN and the screened hybrid HSE06 each relaxed all the atoms, at a fixed lattice. The learned potential PET-MAD proposed the forms. Each defect is in its lowest held charge, and a group such as OH is whole unless a note says otherwise. A layer's band edges are calculated apart, in the same functional on a k-mesh, and lined up by the potential at its inner atoms. They are the bulk material's, and lack a thin layer's confinement, though a monolayer's are those of the lone sheet. A crystal's have r²SCAN's shift from spin–orbit coupling, which nothing else has, and a glass's lie in the tails of its bands. Against 10 measured activation energies of H₂'s reaction with dangling bonds and of the H's loss, with zero-point terms, HSE06 was 0.35 eV off on average (16% of their size). That missed our marks, but beat predicting no change between like cases. The others' mean misses were: HISS 0.36 eV (17%), r²SCAN 0.39 eV (18%). At the Si and Ge of a channel, its barriers counted from H₂ in the gas were on average 0.33 eV too low (21%), and its energies to free an H atom 0.48 eV too high (18%). Some of the measured barriers count from H₂ dissolved in the oxide, which could move that first error by 0.1 eV (6%) either way. Those are all in Si, SiGe, SiC or SiO₂, and no other material's, passivant's or step's energy was checked. r²SCAN's anharmonic X–H stretches were on average 2.6% from 12 measured ones, some of them on free surfaces. That failed our check, as it did no better between like cases than predicting no change. Against 10 measured levels of dangling bonds at Si and SiC under SiO₂, HSE06 was 0.58 eV off on average (28% of the gap). That failed our check, as it did no better between like cases than predicting no change. On Si its +1/0 levels were on average 0.31 eV too low (28%), and its 0/−1 levels 0.13 eV too high (12%). On SiC those of a C adatom over a second-layer C, which may not be the measured centre, were 2.01 eV too high (62%). On the hollow site, which was tried afterwards, its +1/0 level was 0.43 eV too low (13%), and its 0/−1 level 0.92 eV too high (28%). Against 46 measured levels of main-group defects in bulk crystals, placed in the middle of such stacks' channels, HSE06 gave a value for 43, and was 0.13 eV off on average (7% of the gap). That missed our marks, but beat predicting no change between like cases. Against 24 measured levels of transition metals placed likewise, HSE06 was 0.18 eV off on average (13% of the gap). That passed our check. Against 9 measured levels in insulators, which are less surely assigned, HSE06 gave a value for 7, and was 0.54 eV off on average (8% of the insulator's calculated gap), mostly too low. That missed our marks, but beat predicting no change between like cases. Against 36 measured valence offsets at insulators, HSE06 was 0.73 eV off on average (36% of their size), mostly too low. That missed our marks, but beat predicting no change between like cases. HSE06's isotropic hyperfine couplings were a median of 22% from 9 measured ones. That missed our marks, but beat predicting no change between like cases. For Si₃N₄ on the polar faces of Al₀.₂₅Ga₀.₇₅N, the HSE06 barrier for holes from Al₀.₂₅Ga₀.₇₅N into amorphous Si₃N₄, at its (0001) face, is 0.83 eV (19% of the latter layer's calculated gap) under one laboratory's measurement. For Si₃N₄ on the polar faces of Al₀.₂₅Ga₀.₇₅N, the HSE06 barrier for electrons from Al₀.₂₅Ga₀.₇₅N into amorphous Si₃N₄, at its (0001) face, is 0.70 eV (94%) over one laboratory's measurement. At the nitride's K centre (a dangling bond on Si with three N behind it), HSE06 had the neutral's spin on that Si, as measured, at 6 of 6 sites, and the measured negative U at 2 of 6 sites (with no value at 1). The mean of its two levels was 1.22 eV too low (27% of the gap). This is no independent check. "}], "members": [{"member": "0%: a vacancy of N, with GaN", "note": "In HSE06's charge +3 the passivant has left the vacancy's neighbours, and bonds only to N5 and N259. That charge's energies and levels are those of the open vacancy with the passivant beside it. In HSE06's charge +2 the passivant has left the vacancy's neighbours, and bonds only to N5 and N259. That charge's energies and levels are those of the open vacancy with the passivant beside it. ", "HISS": 1.98, "TASK": 1.2, "r²SCAN": 1.06}, {"member": "25%: a vacancy of N, with Al₀.₂₅Ga₀.₇₅N", "note": "In HSE06's charge +3 the passivant has left the vacancy's neighbours, and bonds only to N5 and N259. That charge's energies and levels are those of the open vacancy with the passivant beside it. Bare: In r²SCAN charge −1 lies 0.52 eV lower, by its relaxation alone, once the defect has moved to a site nearby, which isn't counted here. With the passivant: In r²SCAN charge +3 lies 1.16 eV lower, by its relaxation alone, once the defect has moved to a site nearby, which isn't counted here. With the passivant: In charge +3 the atoms ended in different forms in HSE06 and r²SCAN, so part of their difference is one of structure. With the passivant: In HSE06's charge +2 the defect's rebonding has left Si226 short of a bond, about 5 Å away and 4.9 Å into the amorphous Si₃N₄ from interface 2, the N face, (000-1), of Al₀.₂₅Ga₀.₇₅N under Si₃N₄. A carrier on such an atom counts as staying at the defect, but the place given and the model of the images don't follow it there. ", "HSE06": 1.25, "HISS": 1.45, "TASK": 0.7, "r²SCAN": 0.71}]}, {"quantity": "the level +2/+1 with the passivant, in eV over the valence edge of the material that each member names", "methods_and_checks": [{"for": ["0%: a vacancy of N, with GaN"], "about": "Plane-wave PAW DFT, with waves that fade out about a cutoff of 510 eV and end at 561, the one k-point (¼, ¼, ¼) and 0.01 eV of Gaussian smearing. The meta-GGA r²SCAN and the screened hybrid HSE06 each relaxed all the atoms, at a fixed lattice. The learned potential PET-MAD proposed the forms. Each defect is in its lowest held charge, and a group such as OH is whole unless a note says otherwise. A layer's band edges are calculated apart, in the same functional on a k-mesh, and lined up by the potential at its inner atoms. They are the bulk material's, and lack a thin layer's confinement, though a monolayer's are those of the lone sheet. A crystal's have r²SCAN's shift from spin–orbit coupling, which nothing else has, and a glass's lie in the tails of its bands. Against 10 measured activation energies of H₂'s reaction with dangling bonds and of the H's loss, with zero-point terms, HSE06 was 0.35 eV off on average (16% of their size). That missed our marks, but beat predicting no change between like cases. The others' mean misses were: HISS 0.36 eV (17%), r²SCAN 0.39 eV (18%). At the Si and Ge of a channel, its barriers counted from H₂ in the gas were on average 0.33 eV too low (21%), and its energies to free an H atom 0.48 eV too high (18%). Some of the measured barriers count from H₂ dissolved in the oxide, which could move that first error by 0.1 eV (6%) either way. Those are all in Si, SiGe, SiC or SiO₂, and no other material's, passivant's or step's energy was checked. r²SCAN's anharmonic X–H stretches were on average 2.6% from 12 measured ones, some of them on free surfaces. That failed our check, as it did no better between like cases than predicting no change. Against 10 measured levels of dangling bonds at Si and SiC under SiO₂, HSE06 was 0.58 eV off on average (28% of the gap). That failed our check, as it did no better between like cases than predicting no change. On Si its +1/0 levels were on average 0.31 eV too low (28%), and its 0/−1 levels 0.13 eV too high (12%). On SiC those of a C adatom over a second-layer C, which may not be the measured centre, were 2.01 eV too high (62%). On the hollow site, which was tried afterwards, its +1/0 level was 0.43 eV too low (13%), and its 0/−1 level 0.92 eV too high (28%). Against 46 measured levels of main-group defects in bulk crystals, placed in the middle of such stacks' channels, HSE06 gave a value for 43, and was 0.13 eV off on average (7% of the gap). That missed our marks, but beat predicting no change between like cases. Against 24 measured levels of transition metals placed likewise, HSE06 was 0.18 eV off on average (13% of the gap). That passed our check. Against 9 measured levels in insulators, which are less surely assigned, HSE06 gave a value for 7, and was 0.54 eV off on average (8% of the insulator's calculated gap), mostly too low. That missed our marks, but beat predicting no change between like cases. Against 36 measured valence offsets at insulators, HSE06 was 0.73 eV off on average (36% of their size), mostly too low. That missed our marks, but beat predicting no change between like cases. HSE06's isotropic hyperfine couplings were a median of 22% from 9 measured ones. That missed our marks, but beat predicting no change between like cases. For Si₃N₄ on the polar faces of GaN, the HSE06 barrier for holes from amorphous Si₃N₄ into GaN, at its (0001) face, is 0.10 eV (23%) over the median of 4 laboratories' measurements, which span 1.6 eV. For Si₃N₄ on the polar faces of GaN, the HSE06 barrier for holes from GaN into amorphous Si₃N₄, at its (000-1) face, is 0.51 eV (11% of the latter layer's calculated gap) under the median of 2 laboratories' measurements. At the nitride's K centre (a dangling bond on Si with three N behind it), HSE06 had the neutral's spin on that Si, as measured, at 6 of 6 sites, and the measured negative U at 2 of 6 sites (with no value at 1). The mean of its two levels was 1.22 eV too low (27% of the gap). This is no independent check. "}, {"for": ["25%: a vacancy of N, with Al₀.₂₅Ga₀.₇₅N"], "about": "Plane-wave PAW DFT, with waves that fade out about a cutoff of 510 eV and end at 561, the one k-point (¼, ¼, ¼) and 0.01 eV of Gaussian smearing. The meta-GGA r²SCAN and the screened hybrid HSE06 each relaxed all the atoms, at a fixed lattice. The learned potential PET-MAD proposed the forms. Each defect is in its lowest held charge, and a group such as OH is whole unless a note says otherwise. A layer's band edges are calculated apart, in the same functional on a k-mesh, and lined up by the potential at its inner atoms. They are the bulk material's, and lack a thin layer's confinement, though a monolayer's are those of the lone sheet. A crystal's have r²SCAN's shift from spin–orbit coupling, which nothing else has, and a glass's lie in the tails of its bands. Against 10 measured activation energies of H₂'s reaction with dangling bonds and of the H's loss, with zero-point terms, HSE06 was 0.35 eV off on average (16% of their size). That missed our marks, but beat predicting no change between like cases. The others' mean misses were: HISS 0.36 eV (17%), r²SCAN 0.39 eV (18%). At the Si and Ge of a channel, its barriers counted from H₂ in the gas were on average 0.33 eV too low (21%), and its energies to free an H atom 0.48 eV too high (18%). Some of the measured barriers count from H₂ dissolved in the oxide, which could move that first error by 0.1 eV (6%) either way. Those are all in Si, SiGe, SiC or SiO₂, and no other material's, passivant's or step's energy was checked. r²SCAN's anharmonic X–H stretches were on average 2.6% from 12 measured ones, some of them on free surfaces. That failed our check, as it did no better between like cases than predicting no change. Against 10 measured levels of dangling bonds at Si and SiC under SiO₂, HSE06 was 0.58 eV off on average (28% of the gap). That failed our check, as it did no better between like cases than predicting no change. On Si its +1/0 levels were on average 0.31 eV too low (28%), and its 0/−1 levels 0.13 eV too high (12%). On SiC those of a C adatom over a second-layer C, which may not be the measured centre, were 2.01 eV too high (62%). On the hollow site, which was tried afterwards, its +1/0 level was 0.43 eV too low (13%), and its 0/−1 level 0.92 eV too high (28%). Against 46 measured levels of main-group defects in bulk crystals, placed in the middle of such stacks' channels, HSE06 gave a value for 43, and was 0.13 eV off on average (7% of the gap). That missed our marks, but beat predicting no change between like cases. Against 24 measured levels of transition metals placed likewise, HSE06 was 0.18 eV off on average (13% of the gap). That passed our check. Against 9 measured levels in insulators, which are less surely assigned, HSE06 gave a value for 7, and was 0.54 eV off on average (8% of the insulator's calculated gap), mostly too low. That missed our marks, but beat predicting no change between like cases. Against 36 measured valence offsets at insulators, HSE06 was 0.73 eV off on average (36% of their size), mostly too low. That missed our marks, but beat predicting no change between like cases. HSE06's isotropic hyperfine couplings were a median of 22% from 9 measured ones. That missed our marks, but beat predicting no change between like cases. For Si₃N₄ on the polar faces of Al₀.₂₅Ga₀.₇₅N, the HSE06 barrier for holes from Al₀.₂₅Ga₀.₇₅N into amorphous Si₃N₄, at its (0001) face, is 0.83 eV (19% of the latter layer's calculated gap) under one laboratory's measurement. For Si₃N₄ on the polar faces of Al₀.₂₅Ga₀.₇₅N, the HSE06 barrier for electrons from Al₀.₂₅Ga₀.₇₅N into amorphous Si₃N₄, at its (0001) face, is 0.70 eV (94%) over one laboratory's measurement. At the nitride's K centre (a dangling bond on Si with three N behind it), HSE06 had the neutral's spin on that Si, as measured, at 6 of 6 sites, and the measured negative U at 2 of 6 sites (with no value at 1). The mean of its two levels was 1.22 eV too low (27% of the gap). This is no independent check. "}], "members": [{"member": "0%: a vacancy of N, with GaN", "note": "In HSE06 these two charges are never the lowest together. In HSE06's charge +3 the passivant has left the vacancy's neighbours, and bonds only to N5 and N259. That charge's energies and levels are those of the open vacancy with the passivant beside it. In HSE06's charge +2 the passivant has left the vacancy's neighbours, and bonds only to N5 and N259. That charge's energies and levels are those of the open vacancy with the passivant beside it. ", "HSE06": -0.04, "HISS": 0.16, "TASK": -0.73, "r²SCAN": -0.59}, {"member": "25%: a vacancy of N, with Al₀.₂₅Ga₀.₇₅N", "note": "In HSE06 these two charges are never the lowest together. In HSE06's charge +3 the passivant has left the vacancy's neighbours, and bonds only to N5 and N259. That charge's energies and levels are those of the open vacancy with the passivant beside it. Bare: In r²SCAN charge −1 lies 0.52 eV lower, by its relaxation alone, once the defect has moved to a site nearby, which isn't counted here. With the passivant: In r²SCAN charge +3 lies 1.16 eV lower, by its relaxation alone, once the defect has moved to a site nearby, which isn't counted here. With the passivant: In charge +3 the atoms ended in different forms in HSE06 and r²SCAN, so part of their difference is one of structure. With the passivant: In HSE06's charge +2 the defect's rebonding has left Si226 short of a bond, about 5 Å away and 4.9 Å into the amorphous Si₃N₄ from interface 2, the N face, (000-1), of Al₀.₂₅Ga₀.₇₅N under Si₃N₄. A carrier on such an atom counts as staying at the defect, but the place given and the model of the images don't follow it there. ", "HSE06": 0.77, "HISS": 1.07, "TASK": 0.46, "r²SCAN": 0.37}], "agreement": {"margin": 0.05, "HISS against HSE06": {"on_each_member's_sign": {"agree": 1, "disagree": 0, "too_close_to_tell": 1}, "on_each_pair's_order": {"agree": 1, "disagree": 0}, "mean_difference": 0.25, "mean_absolute_difference_as_percent_of_the_mean_size": 61.7, "mean_absolute_difference_in_changes_between_members_as_percent_of_their_mean_size": 12.3}, "TASK against HSE06": {"on_each_member's_sign": {"agree": 1, "disagree": 0, "too_close_to_tell": 1}, "on_each_pair's_order": {"agree": 1, "disagree": 0}, "mean_difference": -0.5, "mean_absolute_difference_as_percent_of_the_mean_size": 123.5, "mean_absolute_difference_in_changes_between_members_as_percent_of_their_mean_size": 46.9}, "r²SCAN against HSE06": {"on_each_member's_sign": {"agree": 1, "disagree": 0, "too_close_to_tell": 1}, "on_each_pair's_order": {"agree": 1, "disagree": 0}, "mean_difference": -0.475, "mean_absolute_difference_as_percent_of_the_mean_size": 117.3, "mean_absolute_difference_in_changes_between_members_as_percent_of_their_mean_size": 18.5}}}]}